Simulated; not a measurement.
{"formula": "Mg6VO8", "space_group": "Fm-3m", "property": "dielectric response", "method": {"name": "r²SCAN+U (U = 1 eV on V) finite displacements for the vibrations and the Born charges, by forces and Berry phases, and HSE06 perturbation theory for the electronic permittivity, at 0 K, in its magnetic order and averaged over that order's domains", "program": "dft", "known_error": "In our tests of this method on magnetic insulators in which HSE06 gave a value, most of them with a U, the electronic permittivity was typically 5% from the measured one (12 crystals, whose mean errors reached 10%), and the static one typically 7% (15, many measured at room temperature, whose mean errors reached 21%)."}, "notes": ["Perturbation theory here doesn't take r²SCAN with spin, so the electronic permittivity is HSE06's, on the same structure.", "The indices and the reflectance, at normal incidence, hold well below the gap and above the vibrations, and the polarisability is by Clausius and Mossotti's relation.", "Tensors have x along a and y in the plane of a and b, and a Born tensor is that of the atom at its site's listed position, with a row for each direction of the field. An element's sites are numbered in the structure's order.", "The listed frequencies are harmonic, at Γ and transverse, with each degenerate set given once. Stability away from Γ wasn't calculated.", "The remaining notes are on the crystal's structure and ground state.", "r²SCAN+U can choose the wrong magnetic order, or give one to a crystal that really has none.", "A U can give moments to a compound with one d electron that really has none, as it does the metal SrVO₃, and VO₂, whose ions really pair."], "caution": "Some of these results are doubtful; see the notes after them.", "values": {"static_permittivity": 10.6, "electronic_permittivity": 3.27, "ionic_permittivity": 7.33, "refractive_index": 1.81, "principal_refractive_indices": [1.809, 1.809, 1.809], "birefringence": 0.0, "reflectance_below_the_gap": 0.083, "electronic_polarisability_Å3_per_formula_unit": 15.2, "static_permittivity_tensor": [[10.6, 0, 0], [0, 10.6, 0], [0, 0, 10.6]], "electronic_permittivity_tensor": [[3.27, 0, 0], [0, 3.27, 0], [0, 0, 3.27]], "born_charges_e": [{"site": "Mg", "mean": 1.98, "tensor": [[2.01, 0, 0], [0, 1.97, 0.77], [0, 0.77, 1.97]]}, {"site": "V", "mean": 4.09}, {"site": "O1", "mean": -1.92}, {"site": "O2", "mean": -2.03, "tensor": [[-2.59, 0, 0], [0, -1.75, 0], [0, 0, -1.75]]}], "infrared_active_frequencies_cm-1": [231, 357, 406, 443, 540, 592], "permittivity_that_each_adds": [0.32, 2.67, 3.73, 0.24, 0.0, 0.36], "other_optical_frequencies_cm-1": [204, 287, 305, 349, 377, 378, 436, 555, 573, 659], "highest_polar_longitudinal_frequency_cm-1": 737}, "structure": {"cell": {"a": 8.399}, "sites": [["Mg", "24d", 0, 0.25, 0.25], ["V", "4a", 0, 0, 0], ["O", "8c", 0.25, 0.25, 0.25], ["O", "24e", 0.2305, 0, 0]], "relaxed_in": "r²SCAN+U (U = 1 eV on V)", "starting_structure": "a calculated one from the Alexandria database"}, "ground_state": {"method": "r²SCAN+U", "program": "dft", "energy_above_hull_meV_per_atom": 25, "magnetic_order": "ferromagnetic", "kind_of_order_is_decided_in_this_method": false}, "notes_on_the_results": {"notes": ["Of the 7.33 that the ions add to the mean permittivity, 3.73 comes from the vibration at 406 cm⁻¹ (kinetic energy 63% Mg and 37% O) and 2.67 from that at 357 cm⁻¹ (71% Mg and 29% O). The lowest vibration that adds 0.1 or more is at 231 cm⁻¹ (50% V and 45% Mg), and adds 0.32. The polar vibrations' mean frequency, weighted by what each adds and taken over inverse squares, is 376 cm⁻¹.", "The lowest optical vibration's kinetic energy is 96% Mg, and the highest one's 100% O.", "Where the gap without exact exchange is narrow or closed, as it is here, HSE06's electronic permittivity can be far off.", "Whether it has a gap depends on its magnetic state, since it is a metal in at least one other that was tried.", "The structure's symmetry forbids piezoelectricity.", "For comparison, the crystal was relaxed again and calculated wholly in PBEsol, with a U of 2.4 eV on V. Its volume there is 0.5% larger. That gives a mean electronic permittivity of 3.69 and a static one of 11.3, with the lowest vibration at 198 cm⁻¹. That relaxation, and any run in PBEsol with phonons or Berry phases, count in this record's times, but not in its values.", "The remaining notes are on the crystal's structure and ground state.", "The magnetic order is undecided, since the lowest states are too close to rank with confidence.", "The gap depends on the order: in r²SCAN+U and on the same k-points, another state, with opposed spins and no net moment, has a gap that is 0.26 eV wider."]}, "run_times": {"this_property": ["r²SCAN+U finite-difference Γ-point phonons with their ground state (15 atoms, 144 k-points, spin-polarised): 7.8 min on 16 vCPUs (AMD EPYC).", "r²SCAN+U single point with Berry-phase polarisation, 20 runs (15 atoms, 7×7×7 k-mesh, spin-polarised): 32 s to 2.1 min each on 16 vCPUs, summing to 25 min.", "HSE06 single point (15 atoms, 72 k-points, spin-polarised): 15 min on 16 vCPUs (AMD EPYC).", "HSE06 DFPT permittivity and Born charges with their ground state (15 atoms, 72 k-points, spin-polarised): 2.3 h on 32 vCPUs (AMD EPYC).", "PBEsol+U single point, 4 runs (15 atoms, spin-polarised): from 7 s (48 k-points, light settings) to 11 s (72 k-points) on 4 vCPUs (AMD EPYC), summing to 37 s.", "PBEsol+U search for the lowest filling of the orbitals, 2 runs (15 atoms, 16 k-points, spin-polarised, light settings): 4 to 41 s each on 4 vCPUs (AMD EPYC).", "PBEsol+U relaxation (15 atoms, 72 k-points, spin-polarised, 6 steps): 19 s on 4 vCPUs (AMD EPYC).", "PBEsol+U relaxation (15 atoms, 245 k-points, spin-polarised, 2 steps): 9 s on 16 vCPUs (AMD EPYC).", "PBEsol+U single point with band energies (15 atoms, 245 k-points, bands at 94 k-points, spin-polarised): 9 s on 16 vCPUs (AMD EPYC).", "PBEsol+U single point with band energies, 2 runs (15 atoms, 245 k-points, spin-polarised): 18 s (bands at 14 k-points) and 19 s (bands at 15 k-points) on 4 vCPUs (AMD EPYC).", "PBEsol+U DFPT Γ-point phonons, permittivity and Born charges with their ground state (15 atoms, 144 k-points, spin-polarised): 6.1 min on 16 vCPUs (AMD EPYC).", "Together these used 87 vCPU-hours."]}}